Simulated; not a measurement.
{"subject": "Diffusion of one Co adatom on bare CoSi₂(111), ending in a Si–Co–Si trilayer", "series": ["Adatoms on bare CoSi₂(111), ending in a Si–Co–Si trilayer, in which the adatom changes", "Co adatoms on bare faces of compounds and semiconductors, in which the substrate changes"], "substrate": "The cell has Co₂₇Si₅₄ and one adatom, in 11.26 × 11.26 Å at 120°, and is 23.1 Å high. The slab was cut from the bulk crystal, with 3 Si–Co–Si trilayers. The lowest is held at the bulk's places. Its lattice constants are r²SCAN+rVV10's. The clean slab was relaxed in each semilocal method, also from one random shake, which found nothing lower by over 0.02 eV.", "method": {"r²SCAN+rVV10": "Plane-wave PAW in the DFT code, with a cutoff of 510 eV (the middle of a smooth one), 3 × 3 k-points centred on Γ, Gaussian smearing of 0.15 eV extrapolated to zero, and a dipole correction. Spin is collinear, with a free moment. Each site and saddle is converged to 0.03 eV/Å on DFT's own forces, and each saddle's DFT curvature along its path is negative or nearly zero, unless a doubt says otherwise. Forces had an SCF tolerance of 1e-6 eV an atom, which is looser than the default. Each energy had the default, and the program's search for lower electronic states.", "rev-vdW-DF2": "Converged in the same way in the same cell, with a cutoff of 420 eV. Its points began at r²SCAN+rVV10's, and it had no search of its own for other sites or paths.", "RPBE": "Converged in the same way in the same cell, with a cutoff of 420 eV. Its points began at r²SCAN+rVV10's, and it had no search of its own for other sites or paths.", "search": "The learned potential PET-OMat-S v1.0.0, corrected to this case's 15 r²SCAN+rVV10 points, proposed the structures. From 7 unlike places it found 2 sites and traced 2 paths between sites. Exchange with the surface's atoms isn't covered. Every energy here is DFT's, but which sites a saddle joins, and the stability of each point in other directions, rest on that corrected potential.", "left_out": "The energies have no zero-point or thermal part, and no spin–orbit coupling. The cell is neutral, and the surface has no defects but those named."}, "known_errors": ["Against 87 measured barriers on flat faces, mostly of metals, r²SCAN+rVV10's median error is 26% (0.08 eV), more often too high than too low, which misses our mark of 20%. Between cases that share an adatom or a substrate and differ by over 0.1 eV, it has the right order in 169 of 186 pairs, with a mean error of 47% of the mean difference. The measurements have errors too, and those of different laboratories sometimes differ severalfold. Only 9 of them aren't on metals (Ge(001), Si(001), TiO2(110), graphene), and there the median error is 31% (0.09 eV), or 26% in PBEsol.", "Against 26 measured adsorption energies of metal atoms, nearly all on metals, r²SCAN+rVV10's median error is 26% (0.53 eV; always guessing the measured median gives 15%), and it binds too strongly in 21. That misses our mark of 10%.", "A harder search from other starts, begun on another potential, was made for 19 random cases of this sort (4 slower ones, on the less symmetric faces above all, had not ended, and may do worse). It changed 1 of 18 barriers by over 0.03 eV (+0.12 eV), and 3 more had a value in only one of the searches. Rearranged structures are only met by chance, and it met one over 0.1 eV below the usual search's lowest in 4 of those cases. In one its lowest site was 0.1 eV (3%) lower.", "Thicker or wider slabs of this sort weren't tried with an adatom."], "meanings": "An adsorption energy is from the clean slab and the free atom, and is negative where the atom binds. A barrier for hopping is the highest saddle on the lowest route that was found from the adatom's lowest site to a copy of it, less that site's energy. A structure counts as rearranged, and not as a site, if an atom of the slab has left its place, or if the adatom lies over 2 Å below where it would touch the slab from above (by covalent radii).", "energies_eV": {"barrier for hopping, in the easiest direction": {"r²SCAN+rVV10": 1.72, "rev-vdW-DF2": 1.847, "RPBE": 1.727}, "adsorption energy": {"r²SCAN+rVV10": -5.519, "rev-vdW-DF2": -5.572, "RPBE": -4.875}}, "agreement_between_methods": ["The barrier for hopping spans 0.127 eV among these 3 methods, or 7% of their mean size.", "The adsorption energy spans 0.697 eV among these 3 methods, or 13% of their mean size.", "They agree on the sign of each energy that more than one of them gives."], "rates_per_second": {"about": "At 25, 100, 250 and 400 °C, for crossing one copy of that saddle from the site that its barrier counts from, by transition-state theory with no tunnelling or recrossing. Every method takes r²SCAN+rVV10's prefactors, which treat the adatom alone, on a held slab, as a quantum harmonic oscillator. The prefactors haven't been checked against measurements, and an error of 0.1 eV in a barrier changes a rate 49-fold at 25 °C and 5.6-fold at 400 °C.", "hopping, in the easiest direction": {"prefactor": "1.0e13, 1.0e13, 9.9e12, 9.8e12 (from vibrations of 5.5, 6.5 and 6.5 THz at the site, and 3.9 and 6.2 THz across the saddle)", "r²SCAN+rVV10": "8.8e-17, 6.0e-11, 2.7e-4, 1.3e0", "rev-vdW-DF2": "6.2e-19, 1.1e-12, 1.6e-5, 1.5e-1", "RPBE": "6.7e-17, 4.8e-11, 2.3e-4, 1.2e0", "fastest_over_slowest": "1.4e2, 52, 17, 8.9"}}, "routes_in_r²SCAN+rVV10": {"barrier for hopping, in the easiest direction": "Routes of this height span the whole plane. On the corrected potential one of them has 2 moves, of 2.3 and 2.3 Å, and advances by (-3.8, 0.0) Å."}, "sites_and_saddles_in_r²SCAN+rVV10": {"lowest site": {"nearest_neighbours_A": "1 Si at 2.26, 3 Si at 2.33, 3 Co at 2.45", "height_over_the_clean_slab's_outermost_atom_A": 0.63, "most_displaced_atom_of_the_slab": "Si, by 0.21 Å", "adatom's_Bader_charge_e": 0.01, "adatom's_Hirshfeld_moment_muB": 1.68, "cell's_moment_muB": 2.43, "change_in_the_work_function_eV": -0.15, "atoms_around_the_adatom_A": "Co 0.00 0.00 0.00; Si 0.00 0.00 -2.26; Si 1.98 1.14 -0.46; Si 0.00 -2.28 -0.46; Si -1.98 1.14 -0.46; Co 1.83 -1.06 -1.24; Co -1.83 -1.06 -1.24; Co 0.00 2.12 -1.24; Si 0.00 2.18 -3.58; Si 1.89 -1.09 -3.58; Si -1.89 -1.09 -3.58"}, "saddle of the hop": {"energy_over_the_lowest_site_eV": 1.72, "nearest_neighbours_A": "1 Co at 2.25, 2 Si at 2.40", "height_over_the_clean_slab's_outermost_atom_A": 1.42, "most_displaced_atom_of_the_slab": "Co, by 0.06 Å", "adatom's_Bader_charge_e": 0.24, "adatom's_Hirshfeld_moment_muB": 2.05, "cell's_moment_muB": 2.57, "change_in_the_work_function_eV": -0.57, "adatom's_rough_share_of_the_motion_along_the_path": 0.94, "atoms_around_the_adatom_A": "Co 0.00 0.00 0.00; Co 0.00 0.70 -2.14; Si -1.90 -0.43 -1.40; Si 1.90 -0.43 -1.40; Si 0.00 2.86 -1.41; Si 0.00 -1.49 -2.91; Co -1.87 -2.58 -2.09; Co 1.87 -2.58 -2.09; Si -1.88 1.76 -2.91; Si 1.88 1.76 -2.92; Si 0.00 -3.68 -1.44"}, "other site 1": {"energy_over_the_lowest_site_eV": 1.667, "nearest_neighbours_A": "1 Co at 2.20", "height_over_the_clean_slab's_outermost_atom_A": 1.4, "most_displaced_atom_of_the_slab": "Co, by 0.13 Å", "adatom's_Bader_charge_e": 0.27, "adatom's_Hirshfeld_moment_muB": 2.05, "cell's_moment_muB": 2.76, "change_in_the_work_function_eV": -0.59, "atoms_around_the_adatom_A": "Co 0.00 0.00 0.00; Co 0.00 0.00 -2.20; Si -1.87 -1.08 -1.37; Si 1.87 -1.08 -1.37; Si 0.00 2.17 -1.37; Si 0.00 -2.18 -2.90; Si -1.89 1.09 -2.90; Si 1.89 1.09 -2.90"}}, "clean_surface": {"work_function_eV": {"r²SCAN+rVV10": 5.36, "rev-vdW-DF2": 5.28, "RPBE": 5.04}}, "free_atom": {"moment_muB": {"r²SCAN+rVV10": 3.0, "rev-vdW-DF2": 3.0, "RPBE": 3.0}}, "run_times": ["r²SCAN+rVV10 relaxation of a clean slab (81 atoms): 831 s on 16 vCPUs (AMD EPYC).", "search for sites and paths on the learned potential PET-OMat-S v1.0.0 (82 atoms): 116 s on 8 vCPUs (AMD EPYC).", "r²SCAN+rVV10 single points that steer the search in the DFT code, 4 runs (82 atoms): 160 to 599 s each on 16 vCPUs (AMD EPYC, Intel Xeon).", "search for sites and paths on the learned potential PET-OMat-S v1.0.0, corrected to the DFT points so far, 2 runs (82 atoms): 139 to 210 s each on 8 vCPUs (AMD EPYC).", "r²SCAN+rVV10 points that settle a minimum, and its search for lower states, in the DFT code, 2 runs (82 atoms): 511 to 847 s each on 16 vCPUs (Intel Xeon).", "r²SCAN+rVV10 points that settle a saddle, and its search for lower states, in the DFT code (82 atoms): 1,203 s on 16 vCPUs (Intel Xeon).", "r²SCAN+rVV10 single point of a clean slab, with the search for lower states, in the DFT code (81 atoms): 349 s on 16 vCPUs (AMD EPYC).", "r²SCAN+rVV10 states of a free atom in the DFT code (1 atoms): 152 s on 8 vCPUs (AMD EPYC).", "r²SCAN+rVV10 single points for the adatom's vibrations in the DFT code, 2 runs (82 atoms): 669 to 792 s each on 16 vCPUs (AMD EPYC).", "rev-vdW-DF2 relaxation of a clean slab, 2 runs (81 atoms): 42 to 301 s each on 16 vCPUs (AMD EPYC).", "rev-vdW-DF2 single point of a clean slab, with the search for lower states, in the DFT code (81 atoms): 312 s on 16 vCPUs (AMD EPYC).", "rev-vdW-DF2 states of a free atom in the DFT code (1 atoms): 109 s on 8 vCPUs (AMD EPYC).", "rev-vdW-DF2 points that settle a minimum, and its search for lower states, in the DFT code (82 atoms): 277 s on 16 vCPUs (Intel Xeon).", "rev-vdW-DF2 points that settle a saddle, and its search for lower states, in the DFT code (82 atoms): 630 s on 16 vCPUs (Intel Xeon).", "RPBE relaxation of a clean slab, 2 runs (81 atoms): 31 to 265 s each on 16 vCPUs (AMD EPYC, Intel Xeon).", "RPBE single point of a clean slab, with the search for lower states, in the DFT code (81 atoms): 216 s on 16 vCPUs (AMD EPYC).", "RPBE states of a free atom in the DFT code (1 atoms): 30 s on 8 vCPUs (AMD EPYC).", "RPBE points that settle a minimum, and its search for lower states, in the DFT code (82 atoms): 245 s on 16 vCPUs (Intel Xeon).", "RPBE points that settle a saddle, and its search for lower states, in the DFT code (82 atoms): 303 s on 16 vCPUs (Intel Xeon)."]}